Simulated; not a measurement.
{"property": "formation energy and charge levels of a defect in a 2D semiconductor or insulator", "host": "monolayer GaS (GaSe type)", "formula": "GaS", "defect": "an adatom of Sn", "symbol": "Sn_ad", "series": ["Adatoms on monolayer GaS, with what is put in changing", "Monolayers with Sn as an adatom, with the host changing"], "method": "Plane-wave PAW DFT in our DFT code, on a free-standing monolayer that repeats only in its plane, with no symmetry and no vibrations. r²SCAN+rVV10 made 121 rough relaxations in a cell of 48 sites at one k-point, from different sites, remade bonds, random moves and net spins, and from the lowest neutral shapes among 120 relaxations in the learned potential PET-MAD and in another. r²SCAN+rVV10 relaxed the lowest few at each charge in the main cell of 144 sites at Γ, and HSE06, which has no dispersion here, relaxed the lowest few of those, and each charge's shape at the next. r²SCAN+rVV10 also tried HSE06's lowest. rev-vdW-DF2 relaxed only r²SCAN+rVV10's lowest, or failing that HSE06's. Each of these three functionals has its own lattice, which is held. Forces were brought under 0.025 eV/Å. The charges from −2 to +2 were tried. The screened hybrid is a single point on HSE06's structure. It is r²SCAN with a share of exact exchange that follows the sheet's calculated screening, from 15% at short range to 100% at long range. Spin–orbit coupling is only in the values that name it, which are single points with any moment along the normal. Each listed charge's lowest state in the main cell was tested by our DFT code's search for lower electronic states. A charged cell is corrected to a lone defect by our own form of the dielectric-slab correction (after Komsa and others, Phys. Rev. X 4, 031044), with r²SCAN+rVV10's static polarisabilities and the far atoms' potentials.", "lab_check_and_known_error": "This kind missed its lab check for levels, sites and ionisation energies, and passed it for the type of doping. The levels were measured by tunnelling in Mo and W dichalcogenides on substrates, while these sheets are free, and are themselves uncertain by 0.1 to 0.35 eV. With spin–orbit shifts added, HSE06's one-electron levels missed 21 measured depths by 0.30 eV on average (14% of the gap, against a mark of 10%), mostly by being shallower, and ordered 87% of clearly different pairs rightly. Its charge transition levels missed 12 by 0.29 eV (15%), the screened hybrid's by 0.27 (14%), and both ordered only 55% rightly. HSE06 had the measured type of doping in 24 of 26 cases, and the site, shape or spin in 10 of 14, some of them measured on thicker crystals, and two hosts' ionisation energies missed by 3% on average. Before doubtful measurements were set aside those were 25 of 29, 10 of 15 and, for three hosts, 6%. No formation energy was checked against a measurement. In r²SCAN+rVV10, and mostly in Mo and W dichalcogenides, a cell about twice as large moved formation energies and levels by 0.02 eV on average (under 1% of the mean energy or gap), though a shallow carrier's can move by 0.2. In that functional VASP repeated 49 formation energies to 0.02 eV on average (0.7% of their mean size), and 99 levels to under 0.01 eV (0.3% of the gap). In 59 cases from across this kind, a search with three times the starts found an HSE06 state that was over 0.1 eV lower (4% of a typical gap) at 10 of 195 charges, by up to 0.85 eV, though at none in a Mo or W dichalcogenide.", "definitions": "A defect counts as named while its guests stay near their sites and no other atom leaves its own by most of a bond. Other defects of the same atoms, such as swaps, weren't searched in full. Charge transition levels are thermodynamic, between the lowest shapes and spins found at each charge, and include the weakly screened energy of charging a sheet in vacuum. Of the band gaps, only the screened hybrid's and G₀W₀'s have that energy too, so a level just beyond another method's edge (a negative depth) can be inside a free sheet's gap. The screened hybrid's depths can be a few tenths of an eV too large, as its gap is mostly wider than G₀W₀'s and lacks spin–orbit coupling. A substrate or a dielectric would narrow the gap, and make donors and acceptors shallower. A carrier spreads over the cell if its mean weight on the outer half of the atoms is over 60% of that on all. A charge that is only such a carrier isn't counted, and a method that doesn't hold a charge has no value for its levels. A defect that is positive at mid-gap acts as a donor, and one that is negative as an acceptor, while a neutral one may still be a deep trap. There two charges are given where a level lies within 0.1 eV, and a neutral defect's spread carrier counts as given up. The screening length is 2π times the in-plane polarisability. One-electron levels are Kohn–Sham eigenvalues above that method's valence band, aligned by the far atoms with no charge correction. They're among the ten bands on either side of the last filled one, less those that spread over the cell. Without spin or spin–orbit coupling each holds two electrons. HSE06's solid reservoirs have r²SCAN+rVV10's cells, which are scaled to its own minimum unless they hold layers, chains or molecules. In a limit that is rich in one of the host's elements, the monolayer sets the other's, and no further compound is considered. A method in which the monolayer is unstable against its elements has no such limits. Heights count from the bent sheet, and nearest atoms are in Å from the defect's middle, with z along the normal. Moments are Hirshfeld's. A small v is a vacancy.", "notes": ["In HSE06 the level to the charge -2 lies well inside the conduction band, and isn't listed."], "host_values": {"lattice_constants_Å": {"HSE06": [3.598], "r²SCAN+rVV10": [3.577], "rev-vdW-DF2": [3.61]}, "bonds_in_HSE06_Å": {"Ga–S": [2.33], "Ga–Ga": [2.46]}, "band_gap_eV": {"HSE06": 3.24, "screened hybrid": 4.29, "r²SCAN+rVV10": 2.81, "rev-vdW-DF2": 2.43, "r²SCAN+rVV10 with spin–orbit coupling": 2.8, "G₀W₀ from r²SCAN, on HSE06's structure": 4.25}, "valence_band_from_the_vacuum_eV": {"HSE06": -6.78, "screened hybrid": -7.34, "r²SCAN+rVV10": -6.49, "rev-vdW-DF2": -6.45, "r²SCAN+rVV10 with spin–orbit coupling": -6.49}, "static_screening_length_in_r²SCAN+rVV10_Å": 32.8, "carriers_trapped_by_the_perfect_sheet": {"about": "In the same cells and methods, the sheet with no defect was searched for a pair of holes or of electrons that traps itself, from joined atoms and broken bonds, and in HSE06 for a single carrier, from a few distortions. A positive depth means that they are lower trapped than in the band, and a negative one that the state is metastable. No barrier to trapping was calculated, and none of this was checked against a measurement.", "states": [{"carriers": "two electrons", "structure_in_HSE06": "Of the host's atoms, these have drawn together: Ga–Ga from 4.36 to 2.71 Å. Of the host's atoms, these have drawn apart: Ga–S from 2.33 to 3.26 Å and Ga–S from 2.33 to 3.27 Å.", "transition": "(0/-2)", "below_the_conduction_band_eV": {"HSE06": -0.64, "screened hybrid": -0.13, "r²SCAN+rVV10": -0.77}}, {"carriers": "a hole", "structure_in_HSE06": "No bond is made or broken. The largest moment is 0.12 μB, on Ga.", "transition": "(+1/0)", "above_the_valence_band_eV": {"HSE06": -0.27, "screened hybrid": 0.25}}, {"carriers": "two holes", "structure_in_HSE06": "Of the host's atoms, these have drawn apart: Ga–Ga from 2.46 to 4.32 Å.", "transition": "(+2/0)", "above_the_valence_band_eV": {"HSE06": -0.43, "screened hybrid": 0.01, "r²SCAN+rVV10": -0.83}}]}, "formation_energy_eV_per_formula_unit": {"HSE06": -1.55, "r²SCAN+rVV10": -1.46, "rev-vdW-DF2": -1.28}}, "formation_energy_when_neutral_eV": {"from α-Sn": {"HSE06": 2.67, "r²SCAN+rVV10": 2.64, "rev-vdW-DF2": 2.42}}, "energy_released_as_the_free_neutral_atom_joins_the_sheet_eV": {"HSE06": 0.48, "r²SCAN+rVV10": 0.82, "rev-vdW-DF2": 0.87}, "charge_with_the_Fermi_level_at_mid_gap": {"HSE06": "+1", "screened hybrid": "+1", "r²SCAN+rVV10": "+1", "rev-vdW-DF2": "+1"}, "charges_stable_within_the_gap": {"HSE06": [2, 1, 0, -1], "screened hybrid": [2, 1, 0, -1]}, "charge_transition_levels": [{"transition": "(+2/+1)", "from_the_vacuum_eV": {"HSE06": -6.4, "screened hybrid": -6.53, "r²SCAN+rVV10": -6.44, "rev-vdW-DF2": -6.4, "r²SCAN+rVV10 with spin–orbit coupling": -6.47}, "above_the_valence_band_eV": {"HSE06": 0.38, "screened hybrid": 0.81, "r²SCAN+rVV10": 0.05, "rev-vdW-DF2": 0.05, "r²SCAN+rVV10 with spin–orbit coupling": 0.03}, "below_the_conduction_band_eV": {"HSE06": 2.86, "screened hybrid": 3.49, "r²SCAN+rVV10": 2.76, "rev-vdW-DF2": 2.38, "r²SCAN+rVV10 with spin–orbit coupling": 2.78}}, {"transition": "(+1/0)", "from_the_vacuum_eV": {"HSE06": -4.86, "screened hybrid": -4.97, "r²SCAN+rVV10": -4.94, "rev-vdW-DF2": -4.98, "r²SCAN+rVV10 with spin–orbit coupling": -4.93}, "above_the_valence_band_eV": {"HSE06": 1.91, "screened hybrid": 2.37, "r²SCAN+rVV10": 1.56, "rev-vdW-DF2": 1.46, "r²SCAN+rVV10 with spin–orbit coupling": 1.56}, "below_the_conduction_band_eV": {"HSE06": 1.32, "screened hybrid": 1.92, "r²SCAN+rVV10": 1.25, "rev-vdW-DF2": 0.96, "r²SCAN+rVV10 with spin–orbit coupling": 1.24}}, {"transition": "(0/-1)", "from_the_vacuum_eV": {"HSE06": -3.92, "screened hybrid": -3.9, "r²SCAN+rVV10": -3.91, "rev-vdW-DF2": -4.28, "r²SCAN+rVV10 with spin–orbit coupling": -3.91}, "above_the_valence_band_eV": {"HSE06": 2.85, "screened hybrid": 3.44, "r²SCAN+rVV10": 2.58, "rev-vdW-DF2": 2.17, "r²SCAN+rVV10 with spin–orbit coupling": 2.58}, "below_the_conduction_band_eV": {"HSE06": 0.39, "screened hybrid": 0.85, "r²SCAN+rVV10": 0.22, "rev-vdW-DF2": 0.26, "r²SCAN+rVV10 with spin–orbit coupling": 0.22}}], "agreement_of_the_methods": "HSE06, r²SCAN+rVV10 and rev-vdW-DF2 agree on the sign of the formation energy from the elements, and span 0.25 eV, or 9% of the largest. HSE06, screened hybrid, r²SCAN+rVV10 and rev-vdW-DF2 agree on its charge at mid-gap. From the vacuum, the 4 functionals' (+2/+1) levels span 0.13 eV, or 4% of HSE06's gap. From the vacuum, the 4 functionals' (+1/0) levels span 0.12 eV, or 4% of HSE06's gap. From the vacuum, the 4 functionals' (0/-1) levels span 0.38 eV, or 12% of HSE06's gap.", "states": [{"charge": 2, "method": "HSE06", "net_spin_μB": 0, "structure": "One Sn lies 1.81 Å beyond the sheet's outer plane of atoms, in line with a site of Ga along the normal, with 3 S at 2.70 Å.", "Bader_charges_e": ["Sn +1.21"], "one_electron_levels_in_the_gap_eV": {"HSE06": ["2.30 (×2): empty, 46% on Sn, 27% on Ga, 27% on S", "2.58: empty, 37% on Ga, 32% on S, 31% on Sn", "3.07 (×2): empty, 59% on Ga, 39% on S"], "r²SCAN+rVV10 with spin–orbit coupling": ["1.68 (×2): empty", "1.92 (×2): empty", "2.17 (×2): empty", "2.61 (×4): empty"]}, "charge_correction_eV": 3.41, "nearest_atoms": ["Sn 0.00 0.00 3.98", "S 0.00 1.98 2.14", "S 1.71 -0.99 2.14", "S -1.72 -0.99 2.15", "Ga 0.00 0.00 0.83"], "next_states_found": [{"higher_by_eV": {"HSE06": 0.01}, "net_spin_μB": 0, "structure": "One Sn lies 1.76 Å beyond the sheet's outer plane of atoms, in a hollow, with 3 S at 2.69 Å."}]}, {"charge": 1, "method": "HSE06", "net_spin_μB": 1, "structure": "One Sn lies 2.10 Å beyond the sheet's outer plane of atoms, bridging two atoms, with 2 S at 2.75 Å.", "largest_moments_μB": ["Sn 0.78"], "Bader_charges_e": ["Sn +0.72"], "one_electron_levels_in_the_gap_eV": {"HSE06": ["1.20: up, filled, 74% on Sn, 18% on S, 9% on Ga", "2.81: up, empty, 39% on Ga, 31% on Sn, 30% on S", "2.84: up, empty, 40% on Ga, 32% on Sn, 27% on S", "2.85: down, empty, 39% on Sn, 32% on Ga, 29% on S", "2.95 (×2): down, empty, 46% on Ga, 31% on S, 23% on Sn"], "r²SCAN+rVV10 with spin–orbit coupling": ["1.12: filled", "2.27: empty", "2.36: empty", "2.45: empty", "2.51: empty", "2.55: empty"]}, "charge_correction_eV": 0.89, "nearest_atoms": ["Sn 0.00 0.00 4.35", "S 0.88 1.50 2.22", "S -0.86 -1.51 2.22", "Ga 1.00 -0.58 1.07", "S -2.71 1.56 2.28", "S 2.72 -1.57 2.25"]}, {"charge": 0, "method": "HSE06", "net_spin_μB": 2, "structure": "One Sn lies 2.64 Å beyond the sheet's outer plane of atoms, in line with a site of S along the normal, with 1 S at 2.69 Å.", "largest_moments_μB": ["Sn 1.61", "S 0.08"], "Bader_charges_e": ["Sn +0.12"], "one_electron_levels_in_the_gap_eV": {"HSE06": ["2.32 (×2): up, filled, 79% on Sn, 14% on S, 7% on Ga"], "r²SCAN+rVV10 with spin–orbit coupling": ["1.96: filled", "2.22: filled"]}, "nearest_atoms": ["Sn 0.00 0.00 4.93", "S 0.00 0.00 2.24", "Ga 0.00 -2.13 1.22", "Ga 1.85 1.07 1.22", "Ga -1.85 1.07 1.22"], "next_states_found": [{"higher_by_eV": {"HSE06": 0.15}, "net_spin_μB": 0, "structure": "One Ga lies 0.97 Å sideways from a site of Ga, with 2 S at 2.38 Å and 2 Ga at 2.48 and 2.54 Å. From it, that site's other neighbours are 1 S at 3.16 Å. One Sn lies 1.79 Å beyond the sheet's outer plane of atoms, in a hollow, with 3 S at 2.56, 2.60 and 2.74 Å. Of the host's atoms, these have drawn apart: Ga–S from 2.33 to 3.33 Å."}]}, {"charge": -1, "method": "HSE06", "net_spin_μB": 1, "structure": "One Ga lies 0.99 Å sideways from a site of Ga, with 2 S at 2.33 and 2.40 Å and 2 Ga at 2.48 and 2.52 Å. From it, that site's other neighbours are 1 S at 3.20 Å. One Sn lies 2.11 Å beyond the sheet's outer plane of atoms, bridging two atoms, with 2 S at 2.59 Å. Of the host's atoms, these have drawn apart: Ga–S from 2.33 to 3.35 Å. The sheet bends by 0.2 Å across the cell.", "largest_moments_μB": ["Sn 0.74"], "Bader_charges_e": ["Ga +0.66", "Sn +0.57"], "one_electron_levels_in_the_gap_eV": {"HSE06": ["0.09: up, filled, 63% on S, 35% on Ga", "0.15: up, filled, 61% on S, 35% on Ga", "1.28: up, filled, 60% on Ga, 34% on S, 6% on Sn", "2.04: up, filled, 69% on Sn, 19% on S, 12% on Ga", "0.10: down, filled, 63% on S, 36% on Ga", "0.17: down, filled, 60% on S, 34% on Ga, 6% on Sn", "1.31: down, filled, 61% on Ga, 35% on S"], "r²SCAN+rVV10 with spin–orbit coupling": ["0.09 (×2): filled", "0.15 (×2): filled", "1.22 (×2): filled", "1.90: filled"]}, "charge_correction_eV": 0.76, "nearest_atoms": ["Ga 1.16 0.36 1.32", "Sn -1.16 -0.36 4.53", "Ga 0.60 -0.32 -1.00", "S 0.07 1.41 3.10", "S -1.30 -1.50 2.20", "S 2.48 -1.35 2.35", "Ga 2.53 2.46 1.08", "Ga -1.24 2.53 1.52", "Ga 4.30 -0.42 1.26", "Ga 2.36 -3.43 1.31", "S -3.21 1.60 2.37", "S 4.38 1.65 2.29"], "next_states_found": [{"higher_by_eV": {"HSE06": 0.64}, "net_spin_μB": 3, "structure": "One Sn lies 2.66 Å beyond the sheet's outer plane of atoms, in line with a site of S along the normal, with 1 S at 2.67 Å."}, {"higher_by_eV": {"HSE06": 1.03}, "net_spin_μB": 1, "structure": "One S lies 1.20 Å outwards and 1.26 Å sideways from a site of S, with 1 Ga at 2.27 Å and 1 Sn at 2.38 Å. From it, that site's other neighbours are 1 Ga at 4.13 Å. One Ga lies 0.96 Å sideways from a site of Ga, with 2 S at 2.31 and 2.39 Å and 2 Ga at 2.47 and 2.53 Å. One S lies 0.61 Å outwards and 0.75 Å sideways from a site of S, with 2 Ga at 2.31 and 2.35 Å and 1 Sn at 2.56 Å. From it, that site's other neighbours are 1 Ga at 3.45 Å. One Sn lies 1.21 Å outwards and 1.13 Å sideways from a site of S, with 2 S at 2.38 and 2.56 Å and 1 Ga at 2.65 Å. The sheet bends by 0.3 Å across the cell."}]}], "lowest_neutral_shapes_of_the_search": [{"method": "r²SCAN+rVV10, roughly, in the small cell", "above_the_lowest_eV": 0.0, "net_spin_μB": 2, "structure": "One Sn lies 2.56 Å beyond the sheet's outer plane of atoms, in line with a site of S along the normal, with 1 S at 2.64 Å."}, {"method": "r²SCAN+rVV10, roughly, in the small cell", "above_the_lowest_eV": 0.29, "net_spin_μB": 0, "structure": "One Sn lies 1.78 Å beyond the sheet's outer plane of atoms, in a hollow, with 3 S at 2.57, 2.60 and 2.71 Å. Of the host's atoms, these have drawn together: Ga–Ga from 3.58 to 2.54 Å. Of the host's atoms, these have drawn apart: Ga–S from 2.33 to 3.07 Å and Ga–S from 2.33 to 3.25 Å."}, {"method": "r²SCAN+rVV10, roughly, in the small cell", "above_the_lowest_eV": 0.48, "net_spin_μB": 0, "structure": "One Sn lies 2.01 Å beyond the sheet's outer plane of atoms, bridging two atoms, with 2 S at 2.70 Å."}, {"method": "r²SCAN+rVV10, roughly, in the small cell", "above_the_lowest_eV": 0.55, "net_spin_μB": 0, "structure": "One S lies 0.67 Å outwards and 1.05 Å sideways from a site of S, with 2 Ga at 2.35 Å and 1 Sn at 2.51 Å. From it, that site's other neighbours are 1 Ga at 3.56 Å. One Sn lies 1.45 Å outwards and 1.34 Å sideways from a site of S, with 1 S at 2.51 Å and 1 Ga at 2.62 Å."}], "run_times": ["r²SCAN+rVV10 single point in our DFT code (48 atoms): 14 s on 4 vCPUs (AMD EPYC).", "r²SCAN+rVV10 rough relaxations of the search, up to eight in turn, in our DFT code, 21 runs (49 atoms): 28 to 2,498 s each on 4 vCPUs (AMD EPYC, Intel Xeon).", "relaxations with a learned potential, and not DFT (49 atoms): 8 s on one shared H100.", "relaxations with the learned potential PET-MAD, and not DFT (49 atoms): 314 s on 16 vCPUs (AMD EPYC).", "r²SCAN+rVV10 single point in our DFT code, 7 runs (144 to 145 atoms): 38 to 91 s each on 16 vCPUs (AMD EPYC).", "r²SCAN+rVV10 relaxation in our DFT code, 9 runs (145 atoms): 54 to 272 s each on 16 vCPUs (AMD EPYC).", "HSE06 single point in our DFT code (144 atoms): 14 s on one H200.", "HSE06 relaxation in our DFT code, 2 runs (145 atoms): 13 to 26 s each on one H100.", "HSE06 relaxation in our DFT code, 14 runs (145 atoms): 16 to 39 s each on one H200.", "HSE06 search for a lower electronic state in our DFT code, 5 runs (145 atoms): 32 to 36 s each on one H200.", "HSE06 search for a lower electronic state in our DFT code (145 atoms): 1,331 s on 16 vCPUs (AMD EPYC).", "r²SCAN+rVV10 search for a lower electronic state in our DFT code, 7 runs (145 atoms): 109 to 280 s each on 16 vCPUs (AMD EPYC, Intel Xeon).", "screened hybrid single point in our DFT code (144 atoms): 35 s on one H200.", "screened hybrid single point with a search for a lower electronic state in our DFT code, 5 runs (145 atoms): 41 to 100 s each on one H200.", "rev-vdW-DF2 single point in our DFT code (144 atoms): 43 s on 16 vCPUs (AMD EPYC).", "rev-vdW-DF2 relaxation with a search for a lower electronic state in our DFT code, 5 runs (145 atoms): 53 to 167 s each on 16 vCPUs (AMD EPYC).", "r²SCAN+rVV10 spin–orbit single point in our DFT code (144 atoms): 12 s on one H200.", "r²SCAN+rVV10 spin–orbit single point with a search for a lower electronic state in our DFT code, 5 runs (145 atoms): 12 to 42 s each on one H200.", "HSE06 search for a lower electronic state in our DFT code (145 atoms): 53 s on one H100."]}